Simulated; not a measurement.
{"formula": "Sr2Zn2As3", "space_group": "C2/m", "property": "point defect", "of": {"defect": "As vacancy", "site": ["As", "4i", 0.4252, 0, 0.3751]}, "method": {"name": "DD-RSH-CAM supercell at one k-point, with the atoms held where r²SCAN left them after a search in PBEsol, and corrected for its size", "program": "VASP 6.6.1, with our DFT code for the band gap and the permittivities, and pydefect 0.10.1 for the correction", "known_error": "This sort of defect wasn't checked systematically, but donors' levels deeper than 0.1 eV were 0.4 eV from measured ones on average, and anion vacancies' 0.2 eV."}, "notes": ["Those differ slightly, which adds to the error of any difference between the runs, and can by itself fail a check.", "Charges from +3 to −1 were calculated, in a supercell of 56 atoms whose images lie 10.4 Å apart. There, at one mean-value k-point, away from Γ, VASP relaxed 17 defect structures with PBEsol, and then, with r²SCAN, the best at each charge that the defect held. A relaxation stops, often at its first step in the second functional, once it is predicted to gain under 4 meV more in the first or 8 meV in the second, and that gain is counted. One that runs out of steps may have up to 50 meV left. The size correction (after Kumagai and Oba) uses a static permittivity of 16.5 to 18.8 by axis, from our DFT code's perturbation theory with r²SCAN. That functional gives this crystal a direct gap of only 0.40 eV, so the permittivity is a rough one, from a coarse k-mesh that avoids the points of high symmetry. Of three sites it is on the one that is lowest at a charge of +1, by 1.06 and 1.44 eV in PBEsol. Its other charges were started only there, and on another site its levels may differ."], "caution": "Some of these results are doubtful; see the notes after them.", "values": {"host_band_gap_eV": 0.68, "stable_charges": [1, 0, -1], "transition_levels": [{"charges": "+1/0", "above_valence_band_eV": 0.54, "below_conduction_band_eV": 0.14}, {"charges": "0/-1", "above_valence_band_eV": 0.62, "below_conduction_band_eV": 0.06}]}, "structure": {"cell": {"a": 16.28, "b": 4.28, "c": 11.967, "beta": 126.31}, "sites": [["Sr", "4i", 0.1069, 0, 0.4505], ["Sr", "4i", 0.2337, 0, 0.8369], ["Zn", "4i", 0.0879, 0, 0.1493], ["Zn", "4i", 0.4618, 0, 0.187], ["As", "4i", 0.109, 0, 0.9563], ["As", "4i", 0.3498, 0, 0.7059], ["As", "4i", 0.4252, 0, 0.3751]], "relaxed_in": "r²SCAN", "starting_structure": "a measured one from the Crystallography Open Database"}, "ground_state": {"method": "r²SCAN", "program": "our DFT code", "energy_above_hull_meV_per_atom": 0, "magnetic_order": "none"}, "notes_on_the_results": {"notes": ["VASP then ran DD-RSH-CAM on three of the defect's structures and on the perfect cell, with the atoms held. Those are the states that were stable in r²SCAN or might become so, and the hybrid hasn't tested any other charge. The valence-band top is the perfect cell's highest level, moved by r²SCAN's step from its k-point to the true top, and the gap of 0.7 eV is DD-RSH-CAM's by our DFT code. DD-RSH-CAM's share of exact exchange falls from 100% at short range to 9% at long range, which is the inverse of the crystal's electronic permittivity, and is half way between at 0.4 Å.", "As the Fermi level rises through the gap, the defect's charge goes from +1 to 0, then −1. (+1/0) lies 0.54 eV above the valence-band top and 0.14 eV below the conduction-band bottom. (0/−1) lies 0.62 eV above the valence-band top and 0.06 eV below the conduction-band bottom.", "Counting from the valence-band top, the study from r²SCAN's energies, in HSE06's gap of 0.7 eV, has (+1/0) at 0.48 eV; (0/−1) at 0.54 eV. That puts (+1/0) 0.17 eV and (0/−1) 0.12 eV below HSE06's conduction-band bottom.", "At a charge of +1, one As atom nearby moves 2.3 Å, into the empty site (so that the vacancy is then on that atom's site), and then has 1 Zn at 2.56 Å. At a charge of 0, with one unpaired electron, its nearest As (at first 2.50 Å away) moves about 0.15 Å inwards, and its nearest Zn (at first 2.65 Å away) moves about 0.1 Å outwards. At a charge of −1, its nearest As (at first 2.50 Å away) moves about 0.05 Å inwards, and its nearest Zn (at first 2.65 Å away) moves about 0.35 Å inwards.", "At a charge of +1 the vacancy has moved from the site that is named to a neighbouring one, which may be of another kind. Only the nearest neighbours are listed, so longer bonds may be left out.", "The charge 0 is stable by only 0.04 eV, which is within this method's error, so it may not be stable at all. The level (0/−1) lies so near the conduction-band bottom that the charge −1 may not be stable.", "The remaining notes are on the crystal's structure and ground state.", "In r²SCAN, a gap as narrow as this crystal's is often half the real one, or less."]}, "run_times": {"this_property": ["Our DFT code, r²SCAN DFPT permittivity and Born charges with their ground state (14 atoms, 120 k-points, further k-points of its own for the field's response): 4.2 min on 16 vCPUs (AMD EPYC).", "Our DFT code, RPA@r²SCAN dielectric matrix at one q-point with its ground state (14 atoms, 3 k-points, 1,401 empty bands, 150 eV screening cutoff): 41 s on 16 vCPUs (AMD EPYC).", "Our DFT code, DD-RSH-CAM single point (14 atoms, 54 k-points): 4.3 min on 16 vCPUs (AMD EPYC).", "Our DFT code, DD-RSH-CAM's screened stand-in single point with band energies (14 atoms, 54 k-points, bands at 6 k-points): 5.7 min on 16 vCPUs (AMD EPYC).", "Our DFT code, r²SCAN single point (14 atoms, 36 k-points): 15 s on 4 vCPUs (AMD EPYC).", "Our DFT code, HSE06 single point with band energies (14 atoms, 54 k-points, bands at 6 k-points): 5.1 min on 16 vCPUs (AMD EPYC).", "Our DFT code, r²SCAN single point with band energies (14 atoms, 81 k-points, bands at 4 k-points): 19 s on 4 vCPUs (AMD EPYC).", "Our DFT code, r²SCAN DFPT permittivity and Born charges with their ground state (14 atoms, 30 k-points): 3.9 min on 16 vCPUs (AMD EPYC).", "Our DFT code, r²SCAN DFPT Γ-point phonons with their ground state (14 atoms, 30 k-points): 14 min on 16 vCPUs (AMD EPYC).", "pydefect, finite-size charge corrections, 19 runs: 2 to 5 s each on 4 vCPUs, summing to 44 s.", "Its runs, timed or not, include those on the perfect crystal, and the semilocal search for the defect's structures."]}}